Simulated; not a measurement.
{"formula": "PbSe", "space_group": "Fm-3m", "property": "point defect", "of": {"defect": "Br on Se's site"}, "method": {"name": "r²SCAN+rVV10 supercell at one k-point, searched from several starting structures in PBEsol, corrected for its size, and set against HSE06's band edges, with the energies of the states that are stable or nearly so from a larger supercell of 128 atoms", "program": "VASP 6.6.1, with our DFT code for the band edges and the permittivity, and pydefect 0.10.1 for the correction", "known_error": "Twenty donors' levels were 0.15 eV from measured ones on average, but the seven deeper than 0.1 eV were 0.4 off and the worst 1.4; formation energies were 0.5 eV off for Schottky and Frenkel pairs, nearly all in halides, and a like calculation of neutral oxygen vacancies was 0.8 eV off; those tests had no larger supercell."}, "notes": ["Charges from +1 to −1 were calculated, in a supercell of 54 atoms whose images lie 13.0 Å apart. There, at one mean-value k-point, away from Γ, VASP relaxed seven defect structures with PBEsol, and then, with r²SCAN+rVV10, the best at each charge that the defect held. A relaxation stops, often at its first step in the second functional, once it is predicted to gain under 4 meV more in the first or 8 meV in the second, and that gain is counted. One that runs out of steps may have up to 50 meV left. The size correction (after Kumagai and Oba) uses a static permittivity of over 200.", "A DX centre isn't ruled out, since the search has missed that deep state of charge −1 in other such donors. Only the nearest neighbours are listed, so longer bonds may be left out.", "The remaining notes are on the crystal's structure and ground state.", "Without spin–orbit coupling, the gap in r²SCAN+rVV10 of a compound of Pb, Bi or Po can be far wider than the real one, as it is in PbTe and Bi₂Te₃.", "With spin–orbit coupling a gap in r²SCAN+rVV10 is usually too narrow, so it needn't be nearer the real one than the gap without."], "values": {"host_band_gap_eV": 0.72, "stable_charges": [1, 0], "further_charges_may_be_stable": true, "transition_levels": [{"charges": "+1/0", "above_valence_band_eV": 0.72, "below_conduction_band_eV": 0.0, "kind": "shallow donor"}], "formation_energy_with_fermi_level_at_valence_band_top_eV": {"+1": -0.44, "0": 0.28}, "formation_energy_with_fermi_level_in_mid_gap_eV": -0.08, "growth_for_these_energies": {"favours_the_defect": "most", "chemical_potentials_from_elements_at_0_K_eV": {"Br": -1.58, "Se": -1.34}, "in_equilibrium_with": ["elemental Pb", "solid PbBr₂ from the Materials Project"]}}, "structure": {"cell": {"a": 6.14}, "sites": [["Pb", "4a", 0, 0, 0], ["Se", "4b", 0.5, 0.5, 0.5]], "relaxed_in": "r²SCAN+rVV10", "starting_structure": "a measured one from the Crystallography Open Database"}, "ground_state": {"method": "r²SCAN+rVV10", "program": "our DFT code", "energy_above_hull_meV_per_atom": 0, "magnetic_order": "none"}, "notes_on_the_results": {"notes": ["Aligned by the mean electrostatic potential, HSE06's valence-band top lies 0.11 eV below r²SCAN+rVV10's, and its conduction-band bottom 0.04 eV above r²SCAN+rVV10's, whose gap is 0.57 eV with the supercell's settings. Spin–orbit coupling is left out, and may narrow that gap by up to about 1 eV. Unless it is said below, a deep level stays put while those edges move, so its depth changes by that edge's shift.", "With r²SCAN+rVV10, VASP also relaxed the states that are stable or nearly so in a larger supercell, of 128 atoms whose images lie 17.4 Å apart, and corrected them likewise. That changed their energies by +0.03 eV at +1. The results include those changes, while the structures and any other state's energy are the first cell's. Counting from the valence-band top, the first cell alone gave (+1/0) shallow, under 0.01 eV from the conduction-band bottom by a hydrogen-like model.", "The level (+1/0) is shallow: no deeper state of its electron was found by a search that began in PBEsol, and a hydrogen-like model with a calculated band mass of 0.17 free-electron masses binds it by under 0.01 eV.", "At a charge of +1, it has 6 Pb at 3.23 Å, where Se had 6 Pb at 3.07 Å.", "Br₂ is taken as no richer than at 1000 K and 1 bar, and all else is at 0 K. With the Fermi level less than 0.44 eV above the valence-band top its energy is below zero, so it would form until it had pushed the Fermi level back.", "The remaining notes are on the crystal's structure and ground state.", "An estimate puts this formula's other structure higher. It rests on a stored DFT result in our DFT code's r²SCAN+rVV10."]}, "run_times": {"this_property": ["Our DFT code, r²SCAN single point, 2 runs (2 atoms): 3 s (6×6×6 k-mesh) and 5 s (9×9×9 k-mesh) on 4 vCPUs.", "Our DFT code, r²SCAN single point with band energies, 3 runs (2 atoms, 7×7×7 k-mesh): from 3 s (bands at 3 k-points) to 5 s (bands at 4 k-points) on 4 vCPUs, summing to 13 s.", "Our DFT code, HSE06 single point (2 atoms, 6×6×6 k-mesh): 5 s on 16 vCPUs (AMD EPYC).", "Our DFT code, r²SCAN DFPT Γ-point phonons, permittivity and Born charges with their ground state (2 atoms, 9×9×9 k-mesh, 9×9×9 k-mesh for the density and further k-points of its own for the field's response): 30 s on 4 vCPUs (Intel Xeon).", "Our DFT code, r²SCAN DFPT Γ-point phonons with their ground state (2 atoms, 14×14×14 k-mesh): 6 s on 16 vCPUs (AMD EPYC).", "pydefect, finite-size charge corrections, 7 runs: 2 to 3 s each on 4 vCPUs (AMD EPYC), summing to 15 s.", "Its runs, timed or not, include those on the perfect crystal, and any on an element, but not those behind its hull of competing phases."]}}